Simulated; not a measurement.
{"formula": "CrTa2O6", "space_group": "P-1", "property": "relaxed structure and formation energy", "method": {"name": "r²SCAN+U (U = 1 eV on Cr)", "program": "dft", "known_error": "On oxides and halides with a U in our tests, it missed measured formation enthalpies by 0.03 eV per atom and volumes by 1% on average. Its competing phases and elements may have used any of our builds. Put on one zero, their energies agreed within 0.13 meV per atom in nine of ten, but about one magnetic run in fifty ended in another state."}, "notes": ["The values with spin–orbit coupling rest on a further run, with no atom moved and the spins started along c. All the others leave it out.", "The hull is built from a list of measured and predicted phases of these elements, in the same method. Most of those were relaxed by a learned potential and then loosely by DFT, which in a few left the potential's cell as it was.", "The energies of the metals with a U, and of O₂, F₂ and Cl₂, each have a shift that is fitted to measured formation enthalpies.", "A label such as Cr1 counts that element's sites, in the structure's order.", "The formation energy is relative to Cr's fitted energy, bcc Ta and O₂'s fitted energy.", "The relaxed crystal is itself among the listed phases, one from the Materials Project.", "In our tests on oxides, the gap in r²SCAN with a U missed measured ones by 0.5 eV on average, and was about as often too wide as too narrow.", "r²SCAN+U can choose the wrong magnetic order, or give one to a crystal that really has none."], "caution": "Some of these results are doubtful; see the notes after them.", "structure": {"cell": {"a": 4.75, "b": 9.509, "c": 10.359, "alpha": 116.9, "beta": 90.69, "gamma": 90.25}, "sites": [["Cr", "1a", 0, 0, 0], ["Cr", "1c", 0, 0.5, 0], ["Cr", "1f", 0.5, 0, 0.5], ["Cr", "1h", 0.5, 0.5, 0.5], ["Ta", "2i", -0.0024, 0.3409, 0.6704], ["Ta", "2i", 0.0045, 0.1622, 0.3349], ["Ta", "2i", 0.5009, 0.8304, 0.1673], ["Ta", "2i", 0.4956, 0.6736, 0.8333], ["O", "2i", 0.1892, 0.3461, 0.5016], ["O", "2i", 0.1904, 0.8423, 0.4974], ["O", "2i", 0.1928, 0.5214, 0.8286], ["O", "2i", 0.2009, 0.6815, 0.1714], ["O", "2i", 0.2082, 0.0163, 0.8149], ["O", "2i", 0.2125, 0.1842, 0.1772], ["O", "2i", 0.2797, 0.6986, 0.6831], ["O", "2i", 0.2925, 0.2053, 0.6851], ["O", "2i", 0.2973, 0.0086, 0.3281], ["O", "2i", 0.3024, 0.8492, 0.0013], ["O", "2i", 0.3084, 0.5087, 0.3248], ["O", "2i", 0.3192, 0.3404, 1.0004]], "relaxed_in": "r²SCAN+U (U = 1 eV on Cr)", "before_relaxation": {"source": "a calculated one from the Materials Project", "space_group": "P-1", "cell": {"a": 4.827, "b": 9.657, "c": 10.487, "alpha": 116.86, "beta": 90.65, "gamma": 90.52}, "sites": [["Cr", "1a", 0, 0, 0], ["Cr", "1c", 0, 0.5, 0], ["Cr", "1f", 0.5, 0, 0.5], ["Cr", "1h", 0.5, 0.5, 0.5], ["Ta", "2i", 0.0005, 0.338, 0.671], ["Ta", "2i", 0.0059, 0.1634, 0.3338], ["Ta", "2i", 0.4966, 0.8335, 0.1674], ["Ta", "2i", 0.4977, 0.67, 0.8319], ["O", "2i", 0.1863, 0.346, 0.5018], ["O", "2i", 0.188, 0.8408, 0.4979], ["O", "2i", 0.1932, 0.52, 0.8276], ["O", "2i", 0.2052, 0.6872, 0.1779], ["O", "2i", 0.2092, 0.0145, 0.8092], ["O", "2i", 0.2134, 0.1855, 0.1781], ["O", "2i", 0.2764, 0.7024, 0.6895], ["O", "2i", 0.2897, 0.2075, 0.6885], ["O", "2i", 0.2964, 0.0103, 0.3258], ["O", "2i", 0.3054, 0.8484, 0.0023], ["O", "2i", 0.307, 0.5073, 0.3204], ["O", "2i", 0.3254, 0.3364, 0.999]]}}, "values": {"formation_energy_eV_per_atom": -2.913, "energy_above_hull_meV_per_atom": 22, "band_gap_eV": 0.4, "gap_is_direct": false, "least_direct_gap_eV": 0.43, "density_g_per_cm3": 8.12, "volume_Å3_per_atom": 11.59, "magnetic_order": "ferrimagnetic", "kind_of_order_is_decided_in_this_method": true, "net_moment_μB_per_formula_unit": 0.0, "formation_energy_with_spin_orbit_eV_per_atom": -2.91, "band_gap_with_spin_orbit_eV": 0.39, "dimensions_of_bonding": 3, "is_polar": false, "nearest_neighbours_Å": {"Ta–O": 1.95, "Cr–O": 2.04}, "neighbours": {"Cr1, Cr3 and Cr4": "6 O at 2.04 to 2.27 Å [CrO₆ octahedron, uneven bonds, angles 79 to 101°]", "Cr2": "6 O (2 at 2.05, 2 at 2.10 and 2 at 2.15 Å) [CrO₆ octahedron, angles 80 to 100°]", "Ta1, Ta2, Ta3 and Ta4": "6 O at 1.95 to 2.03 Å [TaO₆ octahedron, angles 78 to 99°]", "O1, O2, O10 and O12": "2 Ta at 1.97 to 2.03 Å and 1 Cr at 2.04 to 2.15 Å", "O3, O4, O5, O6, O7, O8, O9 and O11": "2 Ta at 1.95 to 2.03 Å and 1 Cr at 2.05 to 2.27 Å"}, "shortest_distances_of_other_pairs_Å": {"Cr–Ta": 3.04, "Ta–Ta": 3.09}, "lowest_mixture_of_other_formulas": [{"formula": "Ta2O5", "space_group": "C2/c", "share_of_atoms": 0.518, "formation_energy_eV_per_atom": -3.196, "structure_is_by_analogy": true}, {"formula": "CrTaO4", "space_group": "I4_1md", "share_of_atoms": 0.444, "formation_energy_eV_per_atom": -2.875, "structure_is_from": "the Materials Project"}, {"formula": "Cr", "share_of_atoms": 0.037}], "energy_above_that_mixture_meV_per_atom": 22}, "measured": ["Measured on Ta2CrO6 (P21/c): volume 11.64 Å³/atom (diffraction)."], "notes_on_the_results": {"notes": ["DFT reaches this structure both by itself and after a learned potential has taken the relaxation's first steps. No distortion of lower symmetry was looked for, except any that an order of spins or orbitals brings, so the crystal may be unstable against one.", "Through its 6 O, each Cr shares edges with 2 Ta, and corners with 8 Ta. Through its 6 O, each Ta shares edges with 1 Cr and 1 Ta, and corners with 4 Cr and 4 Ta (Ta–O–Ta 133 to 140°).", "Another structure of this formula, one from the Materials Project in space group P4_2/mnm, lies 5 meV per atom above the crystal, which counts as a tie, and its volume is about 2% smaller.", "The lowest calculated mixture of competing phases rests on the fitted energy of Cr, with which that metal's compounds are usually off by 0.1 eV for each of its atoms, and seldom by over 0.3. Alloys and other metal-rich compounds of Cr are left out in r²SCAN+U, and one of them might lower the mixture.", "Occupations of the d shells' natural orbitals, out of 1 for each spin, with U = 1 eV on Cr: Cr1, majority 0.98, 0.97 × 2, 0.86, 0.25 and minority 0.16, 0.11, 0.05 × 2, 0.04; Cr2, majority 0.98 × 3, 0.79, 0.24 and minority 0.17, 0.12, 0.05 × 2, 0.04; Cr3, majority 0.98, 0.97 × 2, 0.87, 0.23 and minority 0.16, 0.11, 0.06, 0.04 × 2; Cr4, majority 0.98, 0.97 × 2, 0.86, 0.23 and minority 0.16, 0.11, 0.06, 0.04 × 2.", "The electrons with a U may settle in several states, and this is the lowest that a search found in this cell.", "The band gap is indirect, from the zone-boundary point k = (0.5, 0, 0) to a point near k = (0.04, 0.21, −0.11). Both edges of the gap belong to the spin of the negative moments. The least direct gap within one spin lies at a point near k = (0.05, 0.09, −0.05). Here k is in the reciprocal axes of the conventional cell."]}, "run_times": {"relaxation_and_ground_state": ["The learned potential PET-OMat, first guess at the structure, which DFT may not use (36 atoms): 9 s on 4 vCPUs (AMD EPYC).", "r²SCAN+U single point, 50 runs (spin-polarised): from 10 s (36 atoms, 16 k-points, light settings) to 3.0 min (72 atoms, 18 k-points, light settings) on 16 vCPUs, summing to 60 min.", "r²SCAN+U search for the lowest filling of the orbitals, 2 runs (36 atoms, 8 k-points, spin-polarised, light settings): 5.9 to 6.2 min each on 4 vCPUs (Intel Xeon).", "r²SCAN+U search for the lowest filling of the orbitals (36 atoms, 12 k-points, spin-polarised, light settings): 17 s on 16 vCPUs (Intel Xeon).", "r²SCAN+U relaxation, 6 runs (spin-polarised): from 66 s (36 atoms, 30 k-points, 10 steps) to 7.0 min (72 atoms, 56 k-points, 6 steps) on 16 vCPUs (Intel Xeon), summing to 22 min.", "r²SCAN+U single point with band energies, 4 runs (36 atoms, spin-polarised): from 53 s (36 k-points, bands at 19 k-points) to 3.5 min (112 k-points, bands at 186 k-points) on 16 vCPUs, summing to 6.7 min.", "r²SCAN+U+SOC single point with band energies (36 atoms, 36 k-points, bands at 19 k-points): 2.7 min on 16 vCPUs (Intel Xeon).", "Together these used 25 vCPU-hours."]}}